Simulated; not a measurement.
{"formula": "LiRhO2", "space_group": "R-3m", "property": "phonon spectrum", "method": {"name": "harmonic phonons by finite displacements in r²SCAN", "program": "The DFT code for the forces and phonopy 4.13 for the interpolation, with our own scripts for the force constants and sums", "known_error": "In our tests of r²SCAN on insulators without moments, the highest optical frequency at Γ, without any longitudinal shift, was typically 1.3% from the measured one (91 crystals) and the entropy at 298 K 1.2% (62), with nine in ten within about 6 and 4%, but one soft polar mode was 30% too low."}, "notes": ["The force constants are from frozen waves at 8 distinct wavevectors, on a superlattice that is at least 11 Å across.", "The LO–TO splitting is from Born charges and ε∞ found by perturbation theory with r²SCAN.", "The optical frequencies at Γ are without the shift of the longitudinal modes.", "The sums over the modes are given whether or not the crystal survives to each temperature, and leave out anharmonicity and thermal expansion.", "An instability between the calculated wavevectors could be missed, as could a weak one to a uniform strain.", "The Debye temperature is that of a Debye spectrum with the same mean frequency, and can lie far from the usual one, which rests on the sound waves.", "The dispersion's lines are in the reciprocal axes of the conventional cell, and run from Γ up to the wave that doubles the primitive cell. A point with * is interpolated, which is least sure for the lowest branches, and can make a real mode imaginary. At ζ = 0 the longitudinal modes have their shift for that direction.", "Wavevectors q are in the reciprocal axes of the conventional cell.", "The remaining notes are on the crystal's structure and ground state.", "In our tests on compounds of Rh, Ir, Pd, Pt or Au with oxygen or a halogen, the gap in r²SCAN was typically 30 to 50% narrower than HSE06's, which may itself be too wide."], "structure": {"cell": {"a": 3.04, "c": 14.09}, "sites": [["Li", "3a", 0, 0, 0], ["Rh", "3b", 0, 0, 0.5], ["O", "6c", 0, 0, 0.2434]], "relaxed_in": "r²SCAN", "starting_structure": "a calculated one from the Materials Project"}, "values": {"has_imaginary_modes": false, "highest_frequency_cm-1": 627, "optical_frequencies_at_gamma_cm-1": [153, 153, 328, 473, 473, 475, 486, 486, 523], "highest_longitudinal_frequency_at_gamma_cm-1": 627, "frequencies_at_zone_boundary_cm-1": {"q = (0, 0, 3/2)": [60, 60, 124, 151, 151, 420, 466, 466, 489, 489, 555, 582], "q = (0, 1/2, 1)": [182, 187, 233, 284, 308, 361, 414, 429, 470, 482, 517, 542], "q = (1/2, 0, 1/2)": [195, 206, 227, 314, 340, 344, 436, 447, 467, 479, 481, 530]}, "dispersion_cm-1": {"(ζ, 0, 0)": {"ζ = 0": [0, 0, 0, 153, 220, 328, 473, 473, 475, 486, 523, 627], "ζ = 3/8*": [173, 182, 202, 297, 300, 326, 423, 457, 461, 496, 505, 562], "ζ = 3/4": [123, 138, 174, 200, 246, 331, 444, 457, 463, 500, 522, 577], "ζ = 9/8*": [67, 95, 122, 156, 196, 386, 444, 473, 481, 483, 544, 595], "ζ = 3/2": [182, 187, 233, 284, 308, 361, 414, 429, 470, 482, 517, 542]}, "(ζ, ζ, 0)": {"ζ = 0": [0, 0, 0, 153, 220, 328, 473, 473, 475, 486, 523, 627], "ζ = 1/6*": [111, 154, 202, 236, 262, 323, 426, 454, 487, 496, 523, 585], "ζ = 1/4": [160, 225, 248, 277, 311, 318, 417, 422, 482, 484, 528, 558], "ζ = 1/3*": [177, 265, 271, 282, 297, 322, 399, 447, 451, 499, 517, 562], "ζ = 1/2": [182, 187, 233, 284, 308, 361, 414, 429, 470, 482, 517, 542]}, "(0, 0, ζ)": {"ζ = 0": [0, 0, 0, 153, 153, 455, 473, 473, 486, 486, 523, 595], "ζ = 3/8*": [14, 14, 47, 152, 152, 449, 473, 473, 485, 485, 528, 594], "ζ = 3/4*": [33, 33, 87, 152, 152, 436, 471, 471, 487, 487, 539, 590], "ζ = 9/8*": [52, 52, 114, 151, 151, 424, 468, 468, 489, 489, 550, 585], "ζ = 3/2": [60, 60, 124, 151, 151, 420, 466, 466, 489, 489, 555, 582]}}, "density_of_states": {"bin_width_cm-1": 40, "percent_of_modes": [0, 1, 3, 5, 10, 8, 7, 8, 8, 1, 9, 14, 15, 7, 4, 1]}, "mean_frequency_cm-1": 359, "mean_frequency_by_element_cm-1": {"Li": 271, "Rh": 256, "O": 454}, "debye_temperature_of_the_mean_frequency_K": 689, "widest_gap_cm-1": 0, "zero_point_energy_meV_per_atom": 66.8, "vibrational_free_energy_meV_per_atom": {"50 K": 67, "100 K": 66, "200 K": 59, "298 K": 45, "600 K": -34, "1000 K": -195}, "vibrational_entropy_J_per_K_mol_atoms": {"50 K": 0.6, "100 K": 3.1, "200 K": 10.3, "298 K": 17.1, "600 K": 32.2, "1000 K": 44.4}, "isochoric_heat_capacity_J_per_K_mol_atoms": {"50 K": 1.6, "100 K": 6.3, "200 K": 14.8, "298 K": 19.2, "600 K": 23.3, "1000 K": 24.3}, "isochoric_specific_heat_at_298_K_J_per_g_K": 0.541, "mean_on_site_force_constant_N_per_m": {"Li": 33, "Rh": 500, "O": 205}, "rms_displacement_along_one_axis_at_298_K_Å": {"Li": 0.145, "Rh": 0.059, "O": 0.076}, "rms_displacement_along_one_axis_at_0_K_Å": {"Li": 0.099, "Rh": 0.03, "O": 0.052}, "rms_displacement_by_axis_at_298_K_Å": {"Li": {"c": 0.117, "perpendicular to c": 0.157}, "Rh": {"c": 0.069, "perpendicular to c": 0.054}, "O": {"c": 0.081, "perpendicular to c": 0.074}}}, "ground_state": {"method": "r²SCAN", "program": "dft", "energy_above_hull_meV_per_atom": 0, "magnetic_order": "none"}, "notes_on_the_results": {"notes": ["The zone's boundary is listed only where a wave doubles the cell. The softest mode there has 77% of its kinetic energy on Rh and 23% on O, and moves the atoms mostly perpendicular to c.", "The spectrum has no gap wider than 6 cm⁻¹."]}, "run_times": {"this_property": ["r²SCAN single point, 19 runs: from 7 s (4 atoms, 864 k-points) to 29 s (8 atoms, 432 k-points) on 4 vCPUs (AMD EPYC), summing to 6.2 min.", "r²SCAN single point, 15 runs (16 atoms, 216 k-points): 8 to 18 s each on 16 vCPUs, summing to 3.2 min.", "r²SCAN DFPT permittivity and Born charges with their ground state (4 atoms, 392 k-points, further k-points of its own for the field's response): 9 s on 4 vCPUs (AMD EPYC).", "phonopy, phonon spectrum and thermal properties from given force constants (4 atoms): 2 s on 4 vCPUs (Intel Xeon).", "phonopy, phonon density of states from given force constants (4 atoms): 2 s on 4 vCPUs (Intel Xeon).", "phonopy, phonon dispersion from given force constants (4 atoms): 2 s on 4 vCPUs (Intel Xeon).", "Together these used 76 vCPU-minutes."]}}